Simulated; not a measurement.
{"material": "Sc(0001) on ScB₂(10−11) (aluminium diboride structure)", "family": "metal films on borides", "design": {"metal": "Sc(0001)", "substrate": "ScB2(10-11)"}, "interface": "Sc(0001) on ScB₂(10−11) (aluminium diboride structure)", "metal_structure": "hcp", "model": "A clean film on a clean face, at 0 K. It is strained to a common cell with at least six of its atoms to a layer, and never to a smaller one or a multiple of that, even where the two lattices match, so it usually meets the face at many different sites. The work of adhesion is the work to part them, or twice the metal's surface energy if that is less. The contact angle follows from it by the Young–Dupré equation.", "method": "r²SCAN+rVV10 with PAW at 450 eV, in the DFT code. The learned potential PET-MAD searched for the face's reconstruction and the film's placing, and DFT relaxed the lowest that it found, with the ceramic's lower half held and the film's outer layers rigid. There is no dipole correction. Each material's crystal and surface energy, and an insulator's band edges, were calculated once beforehand, and aren't among this design's timed runs.", "check_against_measurements": {"summary": "The work of adhesion was compared with published wetting, mostly read at second hand (Samsonov 1973, Passerone 2006 and 2007, and others). Nearly all is of liquid drops, whose works were divided by 0.78, the median ratio of the liquids' measured tensions to the calculated surface energies. On 18 pairs, changes were 1.21 J/m² off, against 1.36 for predicting none. All 18 were calculated to wet fully, though 13 were measured at over 90°, perhaps on oxidised faces. Each value is then twice the metal's surface energy, whatever the substrate. With one disputed pair, Cu on TiB₂, the method is no better than predicting no change. The height is unchecked. Those pairs are all on TiB₂, ZrB₂ and HfB₂, so the other borides are unchecked, as are films of Sb, Bi and compounds.", "properties": {"work of adhesion": {"bar": "missed, with an error in a change of 1.21 J/m² where at most 0.45 was allowed, and 55% of signs right where 80% were needed", "least_change_taken_as_resolved": "1.3 J/m²"}}}, "work_of_adhesion_J_per_m2": 3.0, "work_to_part_J_per_m2": 3.19, "work_to_part_before_sides_relax_J_per_m2": 3.86, "work_to_part_by_PET_MAD_J_per_m2": 3.02, "given_back_as_sides_relax_J_per_m2": {"film": 0.27, "ceramic": 0.4}, "contact_angle_degrees": 0, "metal_surface_energy_J_per_m2": 1.5, "ceramic_surface_energy_mean_of_both_faces_J_per_m2": 2.68, "first_layer_above_highest_ceramic_atom_angstrom": 1.94, "first_layer_to_nearest_ceramic_atom": {"Sc–B": {"least_angstrom": 2.39, "mean_angstrom": 2.63, "film_atoms": 7, "film_atoms_near_the_least": 5, "near_means_within_angstrom": 0.35}, "Sc–Sc": {"least_angstrom": 2.78, "mean_angstrom": 3.0, "film_atoms": 7, "film_atoms_near_the_least": 5, "near_means_within_angstrom": 0.35}}, "in_the_top_angstrom_of_a_cell_of_the_bare_face": "2 B and 1 Sc", "area_angstrom2": 69.8, "film_principal_strains": [0.0321, 0.0127], "angle_as_laid_between_film_shortest_in_plane_bond_and_face_shortest_repeat_degrees": 10.7, "k_mesh": [3, 3, 1], "crystals": ["ScB₂ is indexed in P6/mmm, with a = 3.139 Å, c = 3.518 Å, as DFT relaxed it. It started from the Crystallography Open Database's entry 1510831, which PET-MAD relaxed first."], "structure_relaxed_by_PET_MAD": {"cell_angstrom": [[-8.385, -2.96, 0.0], [6.805, -5.921, 0.0], [0.0, 0.0, 27.824]], "elements": ["B", "B", "B", "B", "B", "Sc", "Sc", "Sc", "Sc", "Sc", "B", "B", "B", "B", "B", "B", "B", "B", "B", "B", "Sc", "Sc", "Sc", "Sc", "Sc", "B", "B", "B", "B", "B", "B", "B", "B", "B", "B", "Sc", "Sc", "Sc", "Sc", "Sc", "B", "B", "B", "B", "B", "B", "B", "B", "B", "B", "Sc", "Sc", "Sc", "Sc", "Sc", "B", "B", "B", "B", "B", "Sc", "Sc", "Sc", "Sc", "Sc", "Sc", "Sc", "Sc", "Sc", "Sc", "Sc", "Sc", "Sc", "Sc", "Sc", "Sc", "Sc", "Sc", "Sc", "Sc", "Sc", "Sc", "Sc", "Sc", "Sc", "Sc", "Sc", "Sc"], "positions_angstrom": [[-1.901, -5.664, 5.5], [1.769, -2.703, 5.5], [-2.946, -2.703, 5.5], [-0.856, -8.624, 5.5], [2.814, -5.664, 5.5], [0.509, -4.813, 5.573], [-4.206, -4.813, 5.573], [-0.536, -1.853, 5.573], [1.554, -7.773, 5.573], [5.224, -4.813, 5.573], [-1.879, -3.991, 5.987], [-6.594, -3.991, 5.987], [3.881, -6.952, 5.987], [-0.834, -6.952, 5.987], [2.836, -3.991, 5.987], [-0.763, -3.598, 7.416], [-5.478, -3.598, 7.416], [4.997, -6.558, 7.416], [0.282, -6.558, 7.416], [3.952, -3.598, 7.416], [-2.11, -5.739, 7.844], [1.56, -2.778, 7.844], [-3.155, -2.778, 7.844], [-1.065, -8.699, 7.844], [2.605, -5.739, 7.844], [0.244, -4.908, 8.146], [-4.471, -4.908, 8.146], [-0.801, -1.948, 8.146], [-5.516, -1.948, 8.146], [4.959, -4.908, 8.146], [1.269, -4.545, 9.596], [-3.445, -4.548, 9.617], [0.229, -1.581, 9.596], [-4.493, -1.59, 9.604], [-2.397, -7.505, 9.612], [-1.098, -3.706, 9.948], [-5.8, -3.72, 9.959], [-2.146, -0.749, 9.961], [-0.044, -6.667, 9.942], [3.621, -3.724, 9.976], [-2.414, -5.846, 10.332], [1.258, -2.885, 10.307], [-3.467, -2.895, 10.33], [-1.365, -8.796, 10.315], [2.294, -5.852, 10.309], [-1.336, -5.432, 11.78], [2.302, -2.539, 11.801], [-2.413, -2.499, 11.826], [-0.302, -8.416, 11.785], [3.298, -5.509, 11.804], [0.987, -4.612, 12.043], [-3.71, -4.718, 12.092], [-0.012, -1.64, 12.036], [2.027, -7.65, 12.049], [-2.65, -7.618, 12.087], [-1.431, -3.755, 12.498], [-6.066, -3.849, 12.514], [4.3, -6.738, 12.485], [-0.317, -6.753, 12.468], [3.288, -3.888, 12.547], [0.364, -11.575, 14.348], [-3.637, -7.038, 14.832], [-3.118, -10.746, 14.453], [-9.393, -8.169, 14.37], [-5.911, -8.963, 14.404], [-5.639, -12.453, 14.774], [-0.312, -8.392, 14.353], [-1.045, -10.096, 17.105], [2.049, -11.358, 17.213], [-4.213, -8.906, 17.19], [-3.674, -12.267, 17.201], [-7.308, -7.562, 17.06], [-6.828, -10.916, 17.139], [-1.557, -6.722, 17.203], [0.148, -11.66, 19.732], [-3.515, -7.008, 19.732], [-2.994, -10.391, 19.732], [-9.278, -7.853, 19.732], [-6.136, -9.122, 19.732], [-5.615, -12.505, 19.732], [-0.373, -8.276, 19.732], [-1.073, -10.109, 22.324], [2.069, -11.378, 22.324], [-4.215, -8.84, 22.324], [-3.694, -12.224, 22.324], [-7.357, -7.572, 22.324], [-6.836, -10.955, 22.324], [-1.594, -6.726, 22.324]]}, "structure_relaxed_by_DFT": {"cell_angstrom": [[-8.385, -2.96, 0.0], [6.805, -5.921, 0.0], [0.0, 0.0, 27.824]], "elements": ["B", "B", "B", "B", "B", "Sc", "Sc", "Sc", "Sc", "Sc", "B", "B", "B", "B", "B", "B", "B", "B", "B", "B", "Sc", "Sc", "Sc", "Sc", "Sc", "B", "B", "B", "B", "B", "B", "B", "B", "B", "B", "Sc", "Sc", "Sc", "Sc", "Sc", "B", "B", "B", "B", "B", "B", "B", "B", "B", "B", "Sc", "Sc", "Sc", "Sc", "Sc", "B", "B", "B", "B", "B", "Sc", "Sc", "Sc", "Sc", "Sc", "Sc", "Sc", "Sc", "Sc", "Sc", "Sc", "Sc", "Sc", "Sc", "Sc", "Sc", "Sc", "Sc", "Sc", "Sc", "Sc", "Sc", "Sc", "Sc", "Sc", "Sc", "Sc", "Sc"], "positions_angstrom": [[-1.901, -5.664, 5.5], [1.769, -2.703, 5.5], [-2.946, -2.703, 5.5], [-0.856, -8.624, 5.5], [2.814, -5.664, 5.5], [0.509, -4.813, 5.573], [-4.206, -4.813, 5.573], [-0.536, -1.853, 5.573], [1.554, -7.773, 5.573], [5.224, -4.813, 5.573], [-1.879, -3.991, 5.987], [-6.594, -3.991, 5.987], [3.881, -6.952, 5.987], [-0.834, -6.952, 5.987], [2.836, -3.991, 5.987], [-0.763, -3.598, 7.416], [-5.478, -3.598, 7.416], [4.997, -6.558, 7.416], [0.282, -6.558, 7.416], [3.952, -3.598, 7.416], [-2.11, -5.739, 7.844], [1.56, -2.778, 7.844], [-3.155, -2.778, 7.844], [-1.065, -8.699, 7.844], [2.605, -5.739, 7.844], [0.244, -4.908, 8.146], [-4.471, -4.908, 8.146], [-0.801, -1.948, 8.146], [-5.516, -1.948, 8.146], [4.959, -4.908, 8.146], [1.275, -4.543, 9.585], [-3.437, -4.546, 9.607], [0.239, -1.579, 9.585], [-4.487, -1.581, 9.588], [-2.388, -7.502, 9.604], [-1.087, -3.705, 9.919], [-5.787, -3.719, 9.94], [-2.133, -0.744, 9.938], [-0.038, -6.664, 9.918], [3.632, -3.72, 9.956], [-2.405, -5.844, 10.328], [1.267, -2.885, 10.306], [-3.457, -2.885, 10.328], [-1.352, -8.798, 10.312], [2.295, -5.848, 10.299], [-1.342, -5.452, 11.765], [2.314, -2.523, 11.773], [-2.4, -2.508, 11.794], [-0.289, -8.416, 11.748], [3.314, -5.494, 11.771], [1.007, -4.621, 12.036], [-3.709, -4.683, 12.078], [0.009, -1.657, 12.018], [2.049, -7.626, 12.045], [-2.657, -7.622, 12.082], [-1.412, -3.771, 12.415], [-6.078, -3.835, 12.45], [4.335, -6.742, 12.42], [-0.346, -6.77, 12.397], [3.302, -3.869, 12.507], [0.411, -11.547, 14.302], [-3.511, -6.917, 14.814], [-3.101, -10.79, 14.33], [-9.271, -8.13, 14.303], [-5.756, -8.865, 14.301], [-5.57, -12.451, 14.775], [-0.208, -8.344, 14.29], [-1.013, -10.114, 16.962], [2.081, -11.367, 17.166], [-4.149, -8.933, 17.135], [-3.597, -12.327, 17.122], [-7.239, -7.568, 16.932], [-6.769, -10.908, 17.066], [-1.492, -6.755, 17.144], [0.175, -11.674, 19.644], [-3.488, -7.022, 19.644], [-2.967, -10.406, 19.644], [-9.251, -7.868, 19.644], [-6.109, -9.137, 19.644], [-5.588, -12.52, 19.644], [-0.346, -8.291, 19.644], [-1.046, -10.124, 22.236], [2.096, -11.393, 22.236], [-4.188, -8.855, 22.236], [-3.667, -12.238, 22.236], [-7.33, -7.586, 22.236], [-6.809, -10.97, 22.236], [-1.567, -6.741, 22.236]]}, "work_of_adhesion_is_capped": "The calculated work to part is larger than the metal's own work of cohesion, so the work of adhesion is the latter. The work to part is the interface's, and a margin of under about 0.1 J/m² doesn't settle which would break first.", "notes_on_the_results": {"warnings": ["The ceramic's top, from which the height is taken, is at its highest B, and 0.27 Å above the bare face's. Of the atoms in its outer 1 Å, 5 of 10 B have risen by 0.16 to 0.27 Å and 3 of 5 Sc have sunk by 0.12 to 0.14 Å. The rest have kept their heights within 0.1 Å."]}, "run_times": ["search of a film's placings with PET-MAD (88 atoms): 39 s on 16 vCPUs (AMD EPYC).", "r²SCAN+rVV10 relaxation of a slab, 5 runs (28 to 88 atoms): 42 to 306 s each on 16 vCPUs (Intel Xeon)."]}